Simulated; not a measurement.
{"formula": "BaEr2S4", "space_group": "Pnma", "property": "orbital make-up of the electronic states", "method": {"name": "r²SCAN, with Löwdin's projections of the states", "program": "our DFT code", "known_error": "In our tests on 61 crystals, our DFT code and VASP agreed within 0.05 eV on a centre and 1 point on a share nine times in ten, but another choice of orbitals often changes a share by 10 to 60% of itself, and typically moves a centre by 0.1 eV, or by 0.3 for an early metal's d and 0.7 for a metal's p."}, "notes": ["Our DFT code projects the states on free atoms' orbitals, made orthogonal by Löwdin's method, and our own script averages over energy, so counts and shares are approximate.", "A shell's centre is the mean energy of the middle 80% of its filled states, over all its element's atoms, and its marks are the means around their 10% and 90% points. Its count includes its share of the bonds, so a formally empty shell has one too.", "Energies are from the valence-band top, and states are counted down to −17 eV. A shell may have gaps between its marks, so its centre is a mean and needn't be a level. Weight in a distant band can pull a mark far out, and the centre too.", "The shares of the highest filled and the lowest empty state are means over any states that are degenerate with them. Those within 0.3 eV can differ, since a flatter band nearby can outweigh that state.", "The rest of the states lies in shells that aren't named, such as most elements' outer s, or in no orbital, as between the atoms. Most metals' empty p shells aren't projected on, so their neighbours' counts and shares take in part of that weight.", "The empty d shell of Ba is projected on for the shares, and not for the counts.", "The d shells of Ba and Er are wide enough to take in part of the neighbours' states, so their weight in the filled states can be too high.", "These states are calculated without spin–orbit coupling, which would split Ba 5p.", "The remaining notes are on the crystal's structure and ground state.", "Er is calculated as trivalent, with its 4f electrons held in the core, so their moment and levels are left out. Its PAW file is pslibrary's, regenerated with an added f projector that was set by agreement with VASP.", "The gap in r²SCAN is usually too narrow, but the 4f levels that are left out, above all Pr's and Tb's, can really lie inside a wide gap, and make the real one narrower still."], "values": {"filled_shells": {"Ba 5p": {"electrons_per_atom": 6.0, "centre_eV": -12.0, "lower_mark_eV": -12.7, "upper_mark_eV": -10.9}, "Er 5d": {"electrons_per_atom": 1.8, "centre_eV": null, "lower_mark_eV": null, "upper_mark_eV": -1.1}, "S 3p": {"electrons_per_atom": 4.9, "centre_eV": -1.72, "lower_mark_eV": -3.0, "upper_mark_eV": -0.7}}, "shares_within_0.3_eV_of_the_valence_band_top_percent": {"S 3p": 94, "Er 5d": 3, "Ba 5d": 1, "the rest": 2}, "shares_within_0.3_eV_of_the_conduction_band_bottom_percent": {"Er 5d": 50, "Ba 5d": 36, "S 3p": 4, "the rest": 9}, "shares_of_the_highest_filled_state_percent": {"S 3p": 96, "Er 5d": 2, "the rest": 2}, "shares_of_the_lowest_empty_state_percent": {"Er 5d": 51, "Ba 5d": 37, "S 3p": 3, "the rest": 9}}, "structure": {"cell": {"a": 12.227, "b": 4.001, "c": 14.422}, "sites": [["Ba", "4c", 0.2416, 0.25, 0.1624], ["Er", "4c", 0.0656, 0.25, 0.3913], ["Er", "4c", 0.0792, 0.25, 0.8988], ["S", "4c", 0.0816, 0.25, 0.5763], ["S", "4c", 0.2934, 0.25, 0.8396], ["S", "4c", 0.3774, 0.25, 0.5235], ["S", "4c", 0.4765, 0.25, 0.2832]], "relaxed_in": "r²SCAN", "starting_structure": "a measured one from the Crystallography Open Database"}, "ground_state": {"method": "r²SCAN", "program": "our DFT code", "energy_above_hull_meV_per_atom": 0, "magnetic_order_without_4f_moments": "none"}, "notes_on_the_results": {"notes": ["Part of Er 5d lies far down, among the s bands, which pull its lower mark down to −11.4 eV, and can pull its centre too, which comes out at −3.33 eV, so neither is given as a value.", "The highest energy at which Ba 5p holds most of the states is −11.67 eV, with no empty range between that and the next filled states."]}, "run_times": {"this_property": ["Our DFT code, r²SCAN single point with density of states, 2 runs (28 atoms, 54 k-points, 280-point k-mesh for the density of states): 79 to 85 s each on 16 vCPUs (AMD EPYC).", "Of these, the runs added for the analysis of the shells (methods run: r²SCAN) used 23 vCPU-minutes.", "Of these, the runs added for the analysis of the band edges (methods run: r²SCAN) used 21 vCPU-minutes.", "A calculation may also rest on runs that weren't added for it."]}}